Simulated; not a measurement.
{"formula": "LuPtBi", "space_group": "F-43m", "property": "relaxed structure and ground state", "method": {"name": "optB86b-vdW", "program": "VASP 6.6.1", "in_general": "The crystal is relaxed with density functional theory in VASP, a plane-wave PAW code, using optB86b-vdW, a nonlocal van der Waals functional, with spin. DFT starts from a learned potential's guess (PET-MAD or PET-OMat) where that lies near the starting structure, and from the starting structure too where the guess goes far. A few collinear magnetic orders are tried wherever a moment survives, and the relaxation keeps the starting symmetry unless such an order lowers it. All this is at 0 K, for perfectly ordered crystals, without zero-point energy, spin–orbit coupling or a Hubbard U. VASP gives the energies, forces and stresses, and our own optimiser moves the atoms and the cell, with the stress corrected for the finite cutoff."}, "structure": {"cell": {"a": 6.625}, "sites": [["Lu", "4a", 0, 0, 0], ["Pt", "4c", 0.25, 0.25, 0.25], ["Bi", "4b", 0.5, 0.5, 0.5]], "relaxed_in": "optB86b-vdW", "starting_structure": "a calculated one from the Materials Project", "before_relaxation": {"space_group": "F-43m", "cell": {"a": 6.612}, "sites": [["Lu", "4a", 0, 0, 0], ["Pt", "4c", 0.25, 0.25, 0.25], ["Bi", "4b", 0.5, 0.5, 0.5]]}}, "values": {"volume_Å3_per_atom": 24.23, "density_g_per_cm3": 13.23, "formation_energy_eV_per_atom": -0.961, "band_gap_eV": 0.0, "magnetic_order": "none"}, "notes_on_the_results": {"notes": ["Relaxed LuPtBi: space group F-43m, 3 atoms in the primitive cell, 24.23 Å³ per atom, 13.23 g/cm³", "Neighbours: Lu has 4 Pt at 2.87 Å and 6 Bi at 3.31 Å. Pt has 4 Bi at 2.87 Å and 4 Lu at 2.87 Å. Bi has 4 Pt at 2.87 Å and 6 Lu at 3.31 Å.", "Formation energy: −0.961 eV per atom, from hcp Lu (space group P6_3/mmc), fcc Pt (space group Fm-3m) and rhombohedral Bi (space group R-3m).", "Magnetism: no moments. No lower state came from starting with parallel spins.", "Band gap (optB86b-vdW): none, as the valence and conduction bands overlap, by at least 0.21 eV. The density of states at the Fermi level, averaged over about 0.1 eV, is 0.05 per eV per atom."]}, "run_times": {"this_calculation": ["VASP, optB86b-vdW single point, 3 runs (3 atoms, light settings): from 15 s (7×7×7 k-mesh) to 29 s (7×7×7 k-mesh, spin-polarised) on 16 vCPUs, summing to 64 s.", "The learned potential PET-OMat, finite-difference Hessian to precondition DFT's relaxation, 2 runs (3 atoms): 6 to 9 s each on 4 vCPUs (AMD EPYC).", "VASP, optB86b-vdW relaxation, 2 runs (3 atoms, 3 steps): 56 s (7×7×7 k-mesh) and 2.3 min (12×12×12 k-mesh) on 16 vCPUs (AMD EPYC).", "VASP, optB86b-vdW single point with band energies (3 atoms, 9×9×9 k-mesh, bands at 276 k-points): 2.2 min on 16 vCPUs (AMD EPYC).", "Together these used 1.8 vCPU-hours."]}}